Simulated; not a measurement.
{"formula": "CaMg(AsO4)F", "space_group": "C2/c", "property": "point defect", "of": {"defect": "Si on As's site"}, "method": {"name": "HSE06 supercell at one k-point, with the atoms held where r²SCAN left them after a search in PBEsol, and corrected for its size", "program": "VASP 6.6.1, with our DFT code for the band gap and the permittivities, and pydefect 0.10.1 for the correction", "known_error": "Only two deep acceptors' levels were checked, which were 0.06 and 0.13 eV deeper than measured."}, "notes": ["Charges from +1 to −1 were calculated, in a supercell of 80 atoms whose images lie 10.0 Å apart. There, at one mean-value k-point, away from Γ, VASP relaxed eight defect structures with PBEsol, and then, with r²SCAN, the best at each charge that the defect held. A relaxation stops, often at its first step in the second functional, once it is predicted to gain under 4 meV more in the first or 8 meV in the second, and that gain is counted. One that runs out of steps may have up to 50 meV left. The size correction (after Kumagai and Oba) uses a static permittivity of 7.9 to 15.1 by axis.", "Each charge's spin was chosen in PBEsol, at a k-point that splits degenerate levels, so a higher one may be the true one. Only the nearest neighbours are listed, so longer bonds may be left out.", "The remaining notes are on the crystal's structure and ground state.", "The gap in r²SCAN is typically 20 to 30% too narrow, by our tests."], "caution": "Some of these results are doubtful; see the notes after them.", "structure": {"cell": {"a": 6.698, "b": 8.944, "c": 7.066, "beta": 113.42}, "sites": [["Ca", "4e", 0, 0.3322, 0.25], ["Mg", "4a", 0, 0, 0], ["As", "4e", 0, 0.6787, 0.25], ["O", "8f", 0.1133, 0.2151, 0.6203], ["O", "8f", 0.179, 0.438, 0.9231], ["F", "4e", 0, 0.0818, 0.25]], "relaxed_in": "r²SCAN", "starting_structure": "a measured one from the Crystallography Open Database"}, "values": {"host_band_gap_eV": 6.32, "stable_charges": null, "transition_levels": [{"charges": "+1/0", "above_valence_band_eV": null, "below_conduction_band_eV": null}, {"charges": "0/-1", "above_valence_band_eV": 1.4, "below_conduction_band_eV": 4.92}]}, "ground_state": {"method": "r²SCAN", "program": "our DFT code", "energy_above_hull_meV_per_atom": 0, "magnetic_order": "none"}, "notes_on_the_results": {"notes": ["VASP then ran HSE06 on three of the defect's structures and on the perfect cell, with the atoms held. Those are the states that were stable in r²SCAN or might become so, and the hybrid hasn't tested any other charge. The valence-band top is the perfect cell's highest level, moved by r²SCAN's step from its k-point to the true top, and the gap of 6.3 eV is HSE06's by our DFT code.", "The study in r²SCAN has these doubts. At a charge of +1, but for the move of the valence-band top to HSE06's, holes are bound hardly more deeply than in the perfect crystal, if at all, and may lie on the host. So that charge isn't counted. Whether a charge more positive than 0 is stable isn't known, since that turns on an energy that this method can't give. The hybrid ran only on its structures, so a level beside a charge of +1 isn't settled here either.", "As the Fermi level rises through the gap, the defect's charge seems to go from +1 to 0, then −1. (+1/0) isn't settled, and came out 0.21 eV above the valence-band top and 6.10 eV below the conduction-band bottom. (0/−1) lies 1.40 eV above the valence-band top and 4.92 eV below the conduction-band bottom.", "Counting from the valence-band top, the study from r²SCAN's energies, in the same gap, has (+1/0) at 0.70 eV; (0/−1) at 1.56 eV. Not all of that study's levels are settled.", "At a charge of −1, it has 4 O at 1.64 Å, where As had 4 O at 1.69 Å. At a charge of 0, with one unpaired electron and 90% of the atoms' spin on two O, it has 4 O at 1.62 to 1.65 Å, where As had 4 O at 1.69 Å. At a charge of +1, with two unpaired electrons and 89% of the atoms' spin on four O, it has 4 O at 1.62 to 1.64 Å, where As had 4 O at 1.69 Å.", "At a charge of +1, HSE06 leaves a force of 1.8 eV/Å, net of any in the perfect cell, on an atom, so that state might gain up to some tenths of an eV by relaxing.", "At a charge of +1 at least one starting structure didn't settle, or rearranged the whole cell, and is left out.", "HSE06 often makes so wide a gap too narrow, by a few tenths of an eV or, in the widest, by over 2 eV, so levels may lie further from one edge or both than is given, and one just inside the true gap may be missed."]}, "run_times": {"this_property": ["Our DFT code, r²SCAN single point (16 atoms, 48 k-points): 9 s on 4 vCPUs (AMD EPYC).", "Our DFT code, HSE06 single point (16 atoms, 30 k-points): 32 s on 16 vCPUs (AMD EPYC).", "Our DFT code, r²SCAN single point with band energies (16 atoms, 120 k-points, bands at 4 k-points): 16 s on 4 vCPUs (AMD EPYC).", "Our DFT code, r²SCAN DFPT Γ-point phonons, permittivity and Born charges with their ground state (16 atoms, 48 k-points, further k-points of its own for the field's response): 23 s on 16 vCPUs (AMD EPYC).", "pydefect, finite-size charge corrections, 10 runs: 2 s each on 4 vCPUs, summing to 20 s.", "Its runs, timed or not, include those on the perfect crystal, and the semilocal search for the defect's structures."]}}